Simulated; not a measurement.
{"formula": "RbBr", "space_group": "Fm-3m", "property": "relaxed structure and ground state", "method": {"name": "r²SCAN+rVV10", "program": "dft", "in_general": "The crystal is relaxed with density functional theory in a plane-wave PAW code, using r²SCAN+rVV10, with spin. That is r²SCAN, a meta-GGA functional, with the nonlocal rVV10 term for dispersion forces. DFT starts from a learned potential's guess (PET-MAD or PET-OMat) where that lies near the starting structure, and from the starting structure too where the guess goes far. A few collinear magnetic orders are tried wherever a moment survives, and the relaxation keeps the starting symmetry unless such an order lowers it. All this is at 0 K, for perfectly ordered crystals, without zero-point energy, spin–orbit coupling or a Hubbard U."}, "values": {"volume_Å3_per_atom": 40.12, "density_g_per_cm3": 3.42, "formation_energy_eV_per_atom": -1.981, "cohesive_energy_eV_per_atom": 3.14, "band_gap_eV": 4.86, "least_direct_gap_eV": 4.86, "magnetic_order": "none"}, "structure": {"cell": {"a": 6.847}, "sites": [["Rb", "4a", 0, 0, 0], ["Br", "4b", 0.5, 0.5, 0.5]], "relaxed_in": "r²SCAN+rVV10", "starting_structure": "a measured one from the Crystallography Open Database", "before_relaxation": {"space_group": "Fm-3m", "cell": {"a": 6.877}, "sites": [["Rb", "4a", 0, 0, 0], ["Br", "4b", 0.5, 0.5, 0.5]]}}, "measured": ["Measured at an unlisted temperature: a = 6.877 Å (source paper unknown; COD 9009737). That cell is probably in the old kX units, and so may be 0.2% too short. The relaxed volume is 1.3% smaller.", "That cell is probably in kX units, and so 0.2% too short, which makes its volume 0.6% too small."], "notes_on_the_results": {"notes": ["Relaxed RbBr: space group Fm-3m, 2 atoms in the primitive cell, 40.12 Å³ per atom, 3.42 g/cm³", "Neighbours: Rb has 6 Br at 3.42 Å [RbBr₆ octahedron]. Br has 6 Rb at 3.42 Å.", "Formation energy: −1.981 eV per atom, from bcc Rb (space group Im-3m) and solid Br₂ (space group Cmce).", "Magnetism: no moments survive from a start with parallel spins.", "Band gap (r²SCAN+rVV10): 4.86 eV, direct, at Γ."]}, "run_times": {"this_calculation": ["r²SCAN+rVV10 single point (2 atoms, 5×5×5 k-mesh, spin-polarised): 4 s on 4 vCPUs (Intel Xeon).", "r²SCAN+rVV10 relaxation, 2 runs (2 atoms): 4 s (8×8×8 k-mesh, 2 steps) and 10 s (5×5×5 k-mesh, 5 steps) on 4 vCPUs (Intel Xeon).", "r²SCAN+rVV10 single point with band energies, 2 runs (2 atoms, 5×5×5 k-mesh): 2 s (bands at 2 k-points) and 3 s (bands at 47 k-points) on 4 vCPUs (Intel Xeon).", "Together these used 92 vCPU-seconds."]}}